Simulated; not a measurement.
{"formula": "ThS2Br2", "space_group": "P-1", "property": "refractive index and optical absorption", "method": {"name": "r²SCAN+rVV10 by independent particles, moved to HSE06's gap, without excitons, local fields, phonons or spin–orbit coupling", "program": "dft", "known_error": "In our tests on 54 crystals with direct gaps over 1.2 eV, it missed the refractive index measured below the gap by 3% on average, while Abbe numbers were about a quarter too high, and absorption near the edge was often only half the measured."}, "notes": ["Local fields would lower the index and the absorption most for light polarised perpendicular to its layers. In our tests on four layered semiconductors, that index less the one within the layers was 0.2 to 0.6 too high, so a large birefringence may be half the real one, and a small one many times too small or of the wrong sign.", "The onsets share the error of HSE06's gap. In our tests on 150 semiconductors to which it gave 1 to 4 eV, HSE06 missed the measured gap by 0.3 eV on average, and was up to about 1 eV too narrow in ionic ones.", "Coordinates of k are in the reciprocal axes of the conventional cell.", "The remaining notes are on the crystal's structure and ground state.", "The gap in r²SCAN+rVV10 is typically 20 to 30% too narrow, by our tests."], "structure": {"cell": {"a": 7.202, "b": 7.501, "c": 7.415, "alpha": 65.1, "beta": 66.9, "gamma": 61.48}, "sites": [["Th", "2i", 0.1431, 0.2097, 0.0035], ["S", "2i", 0.057, 0.5902, 0.6812], ["S", "2i", 0.2285, 0.4611, 0.1342], ["Br", "2i", 0.1944, 0.9779, 0.7414], ["Br", "2i", 0.4107, 0.8196, 0.2579]], "relaxed_in": "r²SCAN+rVV10", "starting_structure": "a calculated one from the Alexandria database"}, "values": {"refractive_index_at_long_wavelengths": 2.1, "electronic_permittivity": 4.39, "refractive_index_at_589_nm": 2.17, "refractive_index_at_589_nm_by_polarisation": {"at 17° from c": 2.09, "at 31° from b": 2.18, "at 31° from a": 2.23}, "birefringence_at_long_wavelengths": 0.129, "birefringence_at_589_nm": 0.144, "abbe_number": 20, "onset_of_direct_absorption_at_1_per_μm_eV": 3.35, "onset_above_band_gap_eV": 0.2, "onset_of_direct_absorption_at_10_per_μm_eV": 4.22, "direct_absorption_at_589_nm_per_μm": 0, "efficiency_of_an_ideal_solar_cell_0.5_μm_thick_by_direct_absorption_percent": 1.1}, "ground_state": {"method": "r²SCAN+rVV10", "program": "dft", "energy_above_hull_meV_per_atom": 37, "magnetic_order": "none"}, "notes_on_the_results": {"notes": ["Every transition is moved up by 0.65 eV, which makes the least direct gap 3.18 eV, as in HSE06. The band gap in HSE06 is 3.16 eV, and without phonons nothing is absorbed between the two.", "The transition across r²SCAN+rVV10's least direct gap, at a point near k = (0.4, 0.57, 0.11), is forbidden or nearly so: its Kane energy 2|p|²/m is under 0.01 eV. The first transition at that point whose mean Kane energy is 1 eV or more lies 2.21 eV higher.", "Some polarisation reaches 1 per μm at 3.28 eV, and at 3.81 eV all of them do, a spread of 0.53 eV. The first polarisation lies at 11° from c and the last at 12° from a, 55° apart. In between, the strongest absorption falls back to 0.23 per μm, at 3.46 eV.", "Up to 10 eV, the mean ε₂, smoothed by 0.1 eV, has peaks of 7.6 at 6.9 eV and 6.2 at 8.8 eV.", "Sunlight (AM1.5G) offers 1.2 mA/cm² above the band gap of 3.16 eV, of which a film 500 nm thick on a mirror, with no reflection at its front, absorbs 0.4. With only the radiative loss of a perfect absorber with that gap, a film's efficiency would be 1.1%."]}, "run_times": {"this_property": ["HSE06 single point with band energies (10 atoms, 36 k-points, bands at 8 k-points): 26 s on 16 vCPUs (Intel Xeon).", "r²SCAN+rVV10 single point with independent-particle optics (10 atoms, 60 k-points, 117 bands, k·p interpolation between the k-points): 3.1 min on 4 vCPUs (Intel Xeon).", "r²SCAN+rVV10 single point with independent-particle optics (10 atoms, 60 k-points, 1 k-point for the optics, 47 empty bands): 67 s on 4 vCPUs (Intel Xeon).", "Together these used 24 vCPU-minutes."]}}